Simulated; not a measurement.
{"formula": "CoRh2Te4", "space_group": "C2/m", "property": "magnetic ground state among collinear orders", "method": {"name": "r²SCAN", "program": "dft", "known_error": "On metals of V to Ni other than oxides and halides in our tests, it told rightly whether a magnet has a net moment or is an antiferromagnet in 82 of 96, made strong magnets' net moments 14% too large on average, and gave moments to 13 of 22 that have no magnetic order. Its competing phases and elements may have used any of our builds. Put on one zero, their energies agreed within 0.13 meV per atom in nine of ten, but about one magnetic run in fifty ended in another state."}, "notes": ["The moments are spins alone, and a site's is that within a sphere whose radius is about 0.4 of its atom's shortest bond.", "The values with spin–orbit coupling rest on a further run, with no atom moved and the spins started along c. All the others leave it out.", "Plain r²SCAN's moments in the antiferromagnetic metals that we tested were about right where the measured ones are large, but 1 to 2 μB too high where those are about 2 μB or less. Plain r²SCAN also gives moments, small or large, to many metals that have no magnetic order.", "r²SCAN puts the magnetic metals Cr, Fe and Co too low in energy beside many of their compounds, so this crystal's energy above the hull may be too high."], "caution": "Some of these results are doubtful; see the notes after them.", "structure": {"cell": {"a": 12.915, "b": 4.039, "c": 6.971, "beta": 121.99}, "sites": [["Co", "2a", 0, 0, 0], ["Rh", "4i", 0.2529, 0, 0.2607], ["Te", "4i", 0.1279, 0, 0.4634], ["Te", "4i", 0.372, 0, 0.0374]], "relaxed_in": "r²SCAN", "starting_structure": "a calculated one from the Alexandria database"}, "values": {"magnetic_order": "antiferromagnetic", "kind_of_order_is_decided_in_this_method": true, "net_moment_μB_per_formula_unit": 0.0, "site_moments_μB": {"Co": [1.88, -1.88]}, "with_spin_orbit": {"sizes_of_spin_moments_μB": {"Co": 1.86}}, "without_it_on_the_same_k_points": {"sizes_of_spin_moments_μB": {"Co": 1.88}}, "list_of_orders": [{"order": "the ground state's order (spins opposed in none of the Co–Co pairs at 4.04 Å, none at 6.76 Å, all at 6.84 Å and all at 6.99 Å)", "energy_meV_per_magnetic_atom": -32}, {"order": "spins opposed in none of the Co–Co pairs at 4.04 Å, all at 6.76 Å, all at 6.84 Å and none at 6.99 Å", "energy_meV_per_magnetic_atom": -29}, {"order": "spins opposed in all of the Co–Co pairs at 4.04 Å, half at 6.76 Å, half at 6.84 Å and none at 6.99 Å", "energy_meV_per_magnetic_atom": -28}, {"order": "spins opposed in none of the Co–Co pairs at 4.04 Å, half at 6.76 Å, all at 6.84 Å and half at 6.99 Å", "energy_meV_per_magnetic_atom": -27}, {"order": "parallel spins", "energy_meV_per_magnetic_atom": 0}]}, "ground_state": {"method": "r²SCAN", "program": "dft", "energy_above_hull_meV_per_atom": 67}, "notes_on_the_results": {"notes": ["By their coarse meshes of k-points, the list's energies can be several meV off.", "Spins are parallel out to 6.77 Å, and opposed in all of the Co–Co pairs at 6.83 Å and in all at 6.97 Å. The spins form alternating (001) layers, 5.9 Å apart.", "This is the lowest state found from ten collinear starts. The list's distances and energies, per Co, are from rougher runs with fewer k-points, on the structure relaxed from parallel spins. With the two compared states relaxed and with the full k-points, this state lies 39 meV per Co below parallel spins. The list leaves out further states, from −25 up."]}}